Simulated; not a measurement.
{"formula": "Sr4P2O", "space_group": "P2_1/m", "property": "electric field gradients and quadrupole couplings", "method": {"name": "r²SCAN+rVV10", "program": "dft", "known_error": "In our tests on 74 crystals, 83 quadrupole couplings of various elements lay typically 10% from the measured ones, and within 25% four times in five, though small ones can be far off."}, "notes": ["The gradients are for atoms at rest. Vzz is the tensor's principal value of largest size. A coupling is the size of eQVzz/h, for the isotope's tabulated quadrupole moment Q (Stone, IAEA, INDC(NDS)-0833, 2021). A site's number counts its element's sites in the structure's order."], "caution": "Some of these results are doubtful; see the notes after them.", "values": {"sites": {"Sr1": {"Vzz_1e21_V_per_m2": -16.3, "asymmetry": 0.09, "isotope": "87Sr", "quadrupole_coupling_size_MHz": 120, "highest_NQR_line_MHz": 20.0}, "Sr2": {"Vzz_1e21_V_per_m2": -16.3, "asymmetry": 0.32, "isotope": "87Sr", "quadrupole_coupling_size_MHz": 120, "highest_NQR_line_MHz": 19.9}, "Sr3": {"Vzz_1e21_V_per_m2": 3.52, "asymmetry": 0.19, "isotope": "87Sr", "quadrupole_coupling_size_MHz": 26.0, "highest_NQR_line_MHz": 4.31}, "P1": {"Vzz_1e21_V_per_m2": 3.02, "asymmetry": 0.93}, "P2": {"Vzz_1e21_V_per_m2": -4.17, "asymmetry": 0.0}, "O": {"Vzz_1e21_V_per_m2": 1.04, "asymmetry": 0.56, "Vzz_axis": "along b", "isotope": "17O", "quadrupole_coupling_size_MHz": 0.646, "highest_NQR_line_MHz": 0.184}}}, "structure": {"cell": {"a": 6.968, "b": 6.831, "c": 8.752, "beta": 108.71}, "sites": [["Sr", "2e", 0.0478, 0.25, 0.3606], ["Sr", "2e", 0.0673, 0.25, 0.9191], ["Sr", "4f", 0.486, 0.0068, 0.2518], ["P", "2e", 0.7082, 0.25, 0.0491], ["P", "2e", 0.7629, 0.25, 0.5661], ["O", "2e", 0.25, 0.25, 0.1938]], "relaxed_in": "r²SCAN+rVV10", "starting_structure": "a calculated one from the Alexandria database"}, "ground_state": {"method": "r²SCAN+rVV10", "program": "dft", "energy_above_hull_meV_per_atom": 125, "magnetic_order": "none"}, "notes_on_the_results": {"notes": ["By Löwdin's projections, O's p orbital along the axis of Vzz holds 1.64 electrons, and the two across it 1.66 each on average. These counts move charge from anions to cations, so they compare only between sites with like neighbours, and to about 0.03 electron. In our tests an imbalance of under 0.2 electron followed the gradient poorly.", "Where the asymmetry is near 1, Vzz's sign and axis say little.", "The remaining notes are on the crystal's structure and ground state.", "The crystal lies 125 meV per atom above another structure of this formula, one from the Materials Project in space group I4/mmm.", "At its size, the gap in r²SCAN+rVV10 is typically 20 to 40% too narrow, by our tests, and can be under half the real one."]}, "run_times": {"this_property": ["r²SCAN+rVV10 single point with electric field gradients (14 atoms, 96 k-points): 9 s on 16 vCPUs (Intel Xeon).", "r²SCAN+rVV10 single point (14 atoms, 96 k-points): 17 s on 16 vCPUs (Intel Xeon).", "Together these used 6.9 vCPU-minutes."]}}